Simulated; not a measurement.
{"formula": "AgTaO3", "space_group": "Cmcm", "property": "band gap", "method": {"name": "HSE06, without phonons or spin–orbit coupling, but for the values that name the coupling", "program": "dft", "known_error": "In our tests on 25 oxides of early transition metals to which it gave 2 to 4 eV, HSE06 missed the measured gap, mostly an edge of absorption, by 0.4 eV on average, and was usually too wide."}, "notes": ["The change that spin–orbit coupling makes to the gap is from HSE06 made self-consistent with it.", "Coordinates of k are in the reciprocal axes of the conventional cell."], "structure": {"cell": {"a": 7.813, "b": 7.874, "c": 7.878}, "sites": [["Ag", "4c", 0, 0.0039, 0.25], ["Ag", "4c", 0, 0.5056, 0.25], ["Ta", "8d", 0.25, 0.25, 0], ["O", "8e", 0.2136, 0, 0], ["O", "8f", 0, 0.2845, 0.0337], ["O", "8g", 0.216, 0.7445, 0.25]], "relaxed_in": "r²SCAN", "starting_structure": "a calculated one from the Open Quantum Materials Database"}, "values": {"band_gap_eV": 3.27, "gap_type": "direct", "valence_top_at": "zone-boundary point k = (0, 1, 0)", "conduction_bottom_at": "zone-boundary point k = (0, 1, 0)", "least_direct_gap_eV": 3.27, "band_gap_with_spin_orbit_eV": 3.2, "least_direct_gap_with_spin_orbit_eV": 3.2}, "ground_state": {"method": "r²SCAN", "program": "dft", "energy_above_hull_meV_per_atom": 0, "band_gap_eV": 2.16, "band_gap_with_spin_orbit_eV": 2.08, "magnetic_order": "none"}, "run_times": {"this_property": ["HSE06 single point with band energies, 2 runs (20 atoms): 25 s (3×3×3 k-mesh, bands at 1 k-point) and 35 s (32 k-points, bands at 3 k-points) on 16 vCPUs (AMD EPYC).", "HSE06+SOC single point with band energies (20 atoms, 3×3×3 k-mesh, bands at 1 k-point): 1.8 min on 32 vCPUs (AMD EPYC).", "Together these used 74 vCPU-minutes."]}}